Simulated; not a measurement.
{"formula": "CuAu4Sn", "space_group": "Pmmm", "property": "Bader charges", "method": {"name": "r²SCAN, with Bader's analysis of the density", "program": "our DFT code", "known_error": "In our tests on over 100 crystals, our DFT code's and VASP's mean charges of an element differed by 0.01 e in the median, and by about 0.3 e at most, in perchlorates, where our DFT code's match a calculation with all the electrons."}, "notes": ["Sites are numbered by element in the order of the structure's list, and are given only where an element's atoms differ by 0.05 e or more.", "A Bader charge is not an oxidation state: in a salt it's usually smaller, and in an alloy it also counts how the atoms share the space.", "Our own script averages the atoms' charges, and gives any maximum of the density on a bond between two like atoms of a non-metal or metalloid to those atoms.", "Electrons between the atoms, as in an electride, count as an atom's unless the density has a maximum there.", "The values leave out spin–orbit coupling."], "values": {"mean_charges_e": {"Cu": 0.42, "Au": -0.25, "Sn": 0.58}, "charges_of_unlike_sites_e": {"Au1": -0.3, "Au2": -0.2}, "mean_basin_volumes_Å3": {"Cu": 11.0, "Au": 19.2, "Sn": 19.4}}, "structure": {"cell": {"a": 3.071, "b": 3.342, "c": 10.455}, "sites": [["Cu", "1a", 0, 0, 0], ["Au", "2q", 0, 0, 0.3068], ["Au", "2t", 0.5, 0.5, 0.1363], ["Sn", "1h", 0.5, 0.5, 0.5]], "relaxed_in": "r²SCAN", "starting_structure": "a calculated one from the Alexandria database"}, "ground_state": {"method": "r²SCAN", "program": "our DFT code", "energy_above_hull_meV_per_atom": 89, "magnetic_order": "none"}, "run_times": {"this_property": ["Our DFT code, r²SCAN single point with Bader charges (6 atoms, 792 k-points): 29 s on 4 vCPUs (AMD EPYC)."]}}